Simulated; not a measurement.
{"formula": "C2H15MgNO11S", "space_group": "P-1", "property": "orbital make-up of the electronic states", "method": {"name": "r²SCAN+rVV10, with Löwdin's projections of the states", "program": "our DFT code", "known_error": "In our tests on 61 crystals, our DFT code and VASP agreed within 0.05 eV on a centre and 1 point on a share nine times in ten, but another choice of orbitals often changes a share by 10 to 60% of itself, and typically moves a centre by 0.1 eV, or by 0.3 for an early metal's d and 0.7 for a metal's p."}, "notes": ["Our DFT code projects the states on free atoms' orbitals, made orthogonal by Löwdin's method, and our own script averages over energy, so counts and shares are approximate.", "A shell's centre is the mean energy of the middle 80% of its filled states, over all its element's atoms, and its marks are the means around their 10% and 90% points. Its count includes its share of the bonds, so a formally empty shell has one too.", "What a shell has below the lowest energy that is counted, as in the 2s bands of N, O and F, is left out, so its count can be short.", "Energies are from the valence-band top, and states are counted down to −12 eV. A shell may have gaps between its marks, so its centre is a mean and needn't be a level. Weight in a distant band can pull a mark far out, and the centre too.", "The shares of the highest filled and the lowest empty state are means over any states that are degenerate with them. Those within 0.3 eV can differ, since a flatter band nearby can outweigh that state.", "The rest of the states lies in shells that aren't named, such as most elements' outer s, or in no orbital, as between the atoms. Most metals' empty p shells aren't projected on, so their neighbours' counts and shares take in part of that weight.", "The remaining notes are on the crystal's structure and ground state.", "In a crystal of molecules, the gap in r²SCAN+rVV10 was typically 35 to 45% narrower than by G₀W₀ in our tests."], "values": {"filled_shells": {"N 2p": {"electrons_per_atom": 3.8, "centre_eV": -6.87, "lower_mark_eV": -8.2, "upper_mark_eV": -3.9}, "H 1s": {"electrons_per_atom": 0.4, "centre_eV": -6.38, "lower_mark_eV": -8.1, "upper_mark_eV": -3.4}, "C 2p": {"electrons_per_atom": 2.3, "centre_eV": -4.94, "lower_mark_eV": -7.9, "upper_mark_eV": -1.9}, "O 2p": {"electrons_per_atom": 5.0, "centre_eV": -3.03, "lower_mark_eV": -7.1, "upper_mark_eV": -0.3}, "S 3p": {"electrons_per_atom": 1.2, "centre_eV": -5.84, "lower_mark_eV": -7.4, "upper_mark_eV": -3.9}}, "shares_within_0.3_eV_of_the_valence_band_top_percent": {"O 2p": 91, "C 2p": 6, "H 1s": 1, "N 2p": 1, "the rest": 2}, "shares_within_0.3_eV_of_the_conduction_band_bottom_percent": {"C 2p": 46, "O 2p": 30, "H 1s": 14, "the rest": 9}, "shares_of_the_highest_filled_state_percent": {"O 2p": 97, "C 2p": 1, "N 2p": 1, "the rest": 1}, "shares_of_the_lowest_empty_state_percent": {"C 2p": 46, "O 2p": 30, "H 1s": 14, "N 2p": 1, "the rest": 10}}, "structure": {"cell": {"a": 5.967, "b": 6.666, "c": 12.956, "alpha": 85.16, "beta": 83.12, "gamma": 83.23}, "sites": [["N", "2i", 0.101, 0.4991, 0.1563], ["H", "2i", 0.06, 0.1391, 0.4101], ["H", "2i", 0.0651, 0.032, 0.7906], ["H", "2i", 0.1408, 0.4489, 0.0824], ["H", "2i", 0.1611, 0.6363, 0.1586], ["H", "2i", 0.1903, 0.0133, 0.1789], ["H", "2i", 0.1914, 0.754, 0.6028], ["H", "2i", 0.1901, 0.4303, 0.739], ["H", "2i", 0.1864, 0.3955, 0.205], ["H", "2i", 0.2022, 0.6366, 0.814], ["H", "2i", 0.2569, 0.7411, 0.3716], ["H", "2i", 0.2845, 0.2341, 0.6049], ["H", "2i", 0.3392, 0.5133, 0.3545], ["H", "2i", 0.399, 0.7839, 0.0192], ["H", "2i", 0.4006, 0.3021, 0.4949], ["H", "2i", 0.4133, 0.8559, 0.8996], ["Mg", "1a", 0, 0, 0], ["Mg", "1g", 0, 0.5, 0.5], ["C", "2i", 0.1476, 0.4859, 0.8162], ["C", "2i", 0.2721, 0.3498, 0.896], ["O", "2i", 0.0406, 0.7348, 0.5855], ["O", "2i", 0.0633, 0.9561, 0.1543], ["O", "2i", 0.154, 0.2745, 0.975], ["O", "2i", 0.2034, 0.608, 0.3684], ["O", "2i", 0.2885, 0.3478, 0.5517], ["O", "2i", 0.2974, 0.0451, 0.7023], ["O", "2i", 0.3062, 0.8367, 0.9618], ["O", "2i", 0.3222, 0.977, 0.3882], ["O", "2i", 0.3915, 0.1487, 0.2162], ["O", "2i", 0.4826, 0.3269, 0.879], ["O", "2i", 0.4699, 0.7284, 0.636], ["S", "2i", 0.4859, 0.0866, 0.3168]], "relaxed_in": "r²SCAN+rVV10", "starting_structure": "a measured one from the Crystallography Open Database"}, "ground_state": {"method": "r²SCAN+rVV10", "program": "our DFT code", "energy_above_hull_meV_per_atom": 35, "magnetic_order": "none"}, "notes_on_the_results": {"notes": ["The remaining notes are on the crystal's structure and ground state.", "Its volume ends 5% smaller than in the measured structure from which it began. The calculation leaves out thermal and zero-point expansion."]}, "run_times": {"this_property": ["Our DFT code, r²SCAN+rVV10 single point with density of states (62 atoms, 60 k-points, 450-point k-mesh for the density of states): 3.7 min on 16 vCPUs (Intel Xeon)."]}}